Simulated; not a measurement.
{"formula": "MgAs2Se4", "space_group": "R-3m", "property": "lattice thermal conductivity", "of": {"temperature_K": 300}, "method": {"name": "the phonons' Boltzmann equation with three-phonon, four-phonon and isotope scattering, and wave-like tunnelling between branches, on forces from r²SCAN+rVV10", "program": "The DFT code, phono3py 4.13 and FourPhonon 1.3, with our own scripts for the force constants", "known_error": "In our tests near 300 K, some in PBEsol, crystals that were too anharmonic for this method or had imaginary modes came out at 0.3 to 4 times the measured value."}, "notes": ["The crystal is taken as perfectly ordered, and any mixing of its elements on one kind of site, as in a solid solution, would usually lower the conductivity, and greatly if their masses differ widely.", "An element's sites are numbered in the order in which the structure lists them.", "Wavevectors q are in the reciprocal axes of the conventional cell."], "caution": "Some of these results are doubtful; see the notes after them.", "values": {"conductivity_W_per_m_K": null}, "structure": {"cell": {"a": 3.814, "c": 37.584}, "sites": [["Mg", "3a", 0, 0, 0], ["As", "6c", 0, 0, 0.4227], ["Se", "6c", 0, 0, 0.1267], ["Se", "6c", 0, 0, 0.2917]], "relaxed_in": "r²SCAN+rVV10", "starting_structure": "a calculated one from the Alexandria database"}, "ground_state": {"method": "r²SCAN+rVV10", "program": "dft", "energy_above_hull_meV_per_atom": 52, "magnetic_order": "none"}, "notes_on_the_results": {"notes": ["The conductivity isn't settled, since at 300 K the calculated widths of its phonons are on average 14.5% of their frequencies, and we trust this perturbation theory only up to 8%. The fitted force constants give no imaginary phonon.", "Much of the heat would pass by tunnelling between modes, which this method overestimates in a crystal of weakly bound layers, chains or molecules. The solution itself came to 1.17 W/(m K), as a mean over directions. That and the figures below may be far off, and count as no values. In our tests, crystals that were too anharmonic mostly came out at 0.4 to 0.9 times their measured conductivities, but CuI at 4 times. The force constants were fitted to the forces in 114 randomly displaced supercells, with Born charges found by perturbation theory with r²SCAN.", "By direction, the solution came to 1.40 W/(m K) in the plane of a and b, and 0.71 along c. The lowest isn't settled, since much of it is tunnelling between modes, which this method overestimates across weakly bound layers or chains.", "The heat capacity is 1.76 MJ/(m³ K). In displacements as large as classical thermal motion's, the cubic forces are 19% of the harmonic ones. The strongest bonds set that figure, which says little of a loosely held atom. Over all the modes, most of which carry little heat, the phonons' widths are on average 14.5% of their frequencies. Four-phonon collisions make 19% of the scattering of those that carry the heat.", "Half of the heat is carried by phonons below 44 cm⁻¹, and nine tenths below 117, in a spectrum that reaches 309. Half is carried by free paths of over 4.9 nm, in modes that hold 1.1% of the heat capacity. Half is carried by phonons that are faster than 2.1 km/s, and half by those that live longer than 2.6 ps. These medians follow whichever modes still carry the heat, so more scattering can raise them.", "By frequency, in steps of 20 cm⁻¹ from zero, the shares of the heat are 26, 24, 8, 16, 12, 6, 2, 2 and 2%, with 4% above 180. By branch, counted from the lowest at each wavevector, the first 6 carry 21, 12, 28, 7, 5 and 6%, and the other 15 together 22%.", "These are the 8 modes with the largest shares of the heat on this mesh of 1,521 wavevectors, each with its number of equivalent wavevectors, its frequency, speed and lifetime, and their joint share: branch 3 at q = (0, 0, 1/3), ×2, 9 cm⁻¹, 2.9 km/s, 300 ps, 7.9%; branch 1 at q = (1/13, 0, 0), ×6, 17 cm⁻¹, 2.5 km/s, 22 ps, 4.4%; branch 1 at q = (0, 1/13, 1/3), ×6, 19 cm⁻¹, 2.5 km/s, 19 ps, 3.2%; branch 1 at q = (1/13, 0, 1/3), ×6, 17 cm⁻¹, 2.2 km/s, 21 ps, 2.7%; branch 3 at q = (1/13, 0, 0), ×6, 36 cm⁻¹, 4.3 km/s, 3.2 ps, 1.9%; branch 1 at q = (0, 0, 1/3), ×2, 6 cm⁻¹, 1.8 km/s, 180 ps, 1.8%; branch 2 at q = (0, 0, 1/3), ×2, 6 cm⁻¹, 1.8 km/s, 180 ps, 1.8%; branch 3 at q = (0, 1/13, 1/3), ×6, 36 cm⁻¹, 4.3 km/s, 3.3 ps, 1.7%. The modes nearest Γ also stand for the longer waves that the mesh misses, so their shares, and those of the lowest frequencies, depend on the mesh. The four-phonon rates are sampled at random, so the lifetime and share of a mode that is scattered mostly that way can be far off.", "It would be 20% higher without four-phonon scattering, the same with one isotope of each element, and 1% lower by relaxation times, which treat every collision as resisting the flow. Tunnelling between modes gives 40% of it, or 0.47 W/(m K), which is left out of the shares of the heat above. In grains of 100 nm, whose walls scatter every phonon, it is 1.03 W/(m K), or 88% as much. That includes 0.46 W/(m K) of tunnelling, which was calculated again with the walls' scattering added to the modes' widths. Of the heat in those grains, tunnelling aside, half is carried below 63 cm⁻¹ and nine tenths below 132, and the lowest three branches carry 52%. Tunnelling isn't calculated again for the mean values without four-phonon scattering and with one isotope of each element, but is held at 0.47 W/(m K).", "By the fitted force constants, the lowest optical mode at Γ is 43 cm⁻¹, moving the atoms mostly perpendicular to c, with 65% of its kinetic energy on As and 35% on Se (30% on Se1); and the lowest mode of the waves that double the cell, at q = (0, 0, 3/2), is 17 cm⁻¹, moving the atoms mostly perpendicular to c, with 56% of its kinetic energy on Se (29% on Se1 and 27% on Se2) and 39% on As. Under 40 cm⁻¹ the fit can be off by tens of cm⁻¹, and can hide a weak instability. A mode can be low because its atoms are heavy, so these shares needn't show which atom is held most loosely.", "At 300 K its phonons are strongly damped. Heat then also shifts their frequencies, which is left out, and can change the value by a third or more.", "A separate calculation of its harmonic spectrum, by frozen waves, found no imaginary mode at its own wavevectors.", "The remaining notes are on the crystal's structure and ground state.", "At its size, the gap in r²SCAN+rVV10 is typically 20 to 40% too narrow, by our tests, and can be under half the real one."]}, "run_times": {"this_property": ["Drawing of randomly displaced supercells: 2 s on 4 vCPUs (AMD EPYC).", "r²SCAN+rVV10 single point, 104 runs: from 8 s (21 atoms, 20 k-points) to 23 s (35 atoms, 24 k-points) on 16 vCPUs, summing to 22 min.", "r²SCAN+rVV10 single point, 14 runs (21 atoms, 18 k-points): 15 to 23 s each on 4 vCPUs (AMD EPYC), summing to 4.3 min.", "r²SCAN DFPT permittivity and Born charges with their ground state (7 atoms, 128 k-points, 432-point k-mesh for the density and further k-points of its own for the field's response): 57 s on 16 vCPUs (AMD EPYC).", "phono3py and FourPhonon, phonon Boltzmann transport with three-phonon scattering and randomly sampled four-phonon processes, after a fit of force constants to given forces (7 atoms, 1,521 three-phonon q-points): 4.3 min on 16 vCPUs (AMD EPYC).", "Together these used 7.7 vCPU-hours."]}}